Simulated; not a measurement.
{"formula": "Ti2Pt3Cu2", "space_group": "C2/m", "property": "plasma frequency and Fermi velocity", "method": {"name": "r²SCAN", "program": "The DFT code and BoltzTraP2 26.3.1", "known_error": "In our tests on 28 metals, its plasma frequencies missed the measured ones by 13% in the median and were mostly too high, most of all in the magnets Fe and FeSn, at 1.7 and 2.6 times the measured."}, "notes": ["BoltzTraP2 interpolated the bands from 11908 irreducible k-points. The sums over the Fermi surface are at 300 K, without spin–orbit coupling. The plasma frequency is Drude's, unscreened. All electrons are taken to have one mean free path λ, which isn't calculated. Correlations that make electrons heavier are left out."], "values": {"plasma_frequency_eV": 3.74, "rms_fermi_velocity_1e5_m_per_s": 3.92, "resistivity_times_mean_free_path_1e-16_ohm_m2": 15.3, "lowest_plasma_frequency_eV": 3.34, "highest_plasma_frequency_eV": 4.06, "resistivity_times_mean_free_path_along_best_axis_1e-16_ohm_m2": 13.2, "resistivity_times_mean_free_path_along_worst_axis_1e-16_ohm_m2": 18.8}, "structure": {"cell": {"a": 8.294, "b": 4.003, "c": 6.169, "beta": 101.07}, "sites": [["Ti", "4i", 0.2987, 0, 0.8308], ["Pt", "2a", 0, 0, 0], ["Pt", "4i", 0.4037, 0, 0.272], ["Cu", "4i", 0.1317, 0, 0.4328]], "relaxed_in": "r²SCAN", "starting_structure": "a calculated one from the Alexandria database"}, "ground_state": {"method": "r²SCAN", "program": "dft", "energy_above_hull_meV_per_atom": 73, "magnetic_order": "none"}, "notes_on_the_results": {"notes": ["The plasma frequency is 4.06 eV at 21° from [101], 3.78 along b and 3.34 at 4° from [10−1], with a root mean square of 3.74. On their own k-mesh, these sums have 0.50 states per eV and atom at the Fermi level.", "The resistivity times λ is 13.2 × 10⁻¹⁶ Ω m² at 17° from [101], 15.0 along b and 18.8 along [10−1], with a harmonic mean of 15.3."]}, "run_times": {"this_property": ["r²SCAN single point with band energies, 19 runs (7 atoms, 480 k-points): from 10 s (bands at 218 k-points) to 25 s (bands at 1,365 k-points) on 16 vCPUs (AMD EPYC), summing to 5.0 min.", "BoltzTraP2, band interpolation and Boltzmann transport, 3 runs (7 atoms, 4 bands): from 4 s (218 irreducible k-points) to 10 s (1,403 irreducible k-points) on 4 vCPUs (Intel Xeon), summing to 19 s.", "BoltzTraP2, band interpolation and Boltzmann transport, 2 runs (7 atoms, 4 bands): 36 s (4,095 irreducible k-points) and 6.5 min (11,908 irreducible k-points) on 32 vCPUs (Intel Xeon).", "Together these used 5.1 vCPU-hours."]}}